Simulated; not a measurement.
{"formula": "AgGaO2", "space_group": "R3m", "property": "band gap under pressure", "method": {"name": "r²SCAN, from cells of slightly less and more volume with the shape and atoms relaxed, at 0 K", "program": "dft", "known_error": "In our tests of r²SCAN on nine mostly stiff crystals without moments, the gap's dE/d ln V was on average 1.0 eV from the measured one and its dE/dP 7 meV per GPa, though a soft crystal's error per GPa can be many times that."}, "notes": ["The remaining notes are on the crystal's structure and ground state.", "r²SCAN puts Cu's and Ag's filled d levels too high, so such a compound's gap is typically 0.8 to 1.5 eV too narrow, and can close."], "caution": "Some of these results are doubtful; see the notes after them.", "structure": {"cell": {"a": 2.959, "c": 18.361}, "sites": [["Ag", "3a", 0, 0, 0], ["Ga", "3a", 0, 0, 0.162], ["O", "3a", 0, 0, 0.4366], ["O", "3a", 0, 0, 0.8821]], "relaxed_in": "r²SCAN", "starting_structure": "a calculated one from the Alexandria database"}, "values": {"gap_slope_with_pressure_meV_per_GPa": 16.9, "gap_slope_with_log_volume_eV": -2.65, "least_direct_gap_slope_with_log_volume_eV": -4.43, "hydrostatic_bulk_modulus_GPa": 156}, "measured": ["Measured on AgGaO2 (3-layer polytype, R-3m): bulk modulus 169 GPa (powder, synchrotron XRD to 9.7 GPa).", "Measured on AgGaO2 (delafossite, R-3m): bulk modulus 172 GPa (powder, high-pressure X-ray diffraction)."], "ground_state": {"method": "r²SCAN", "program": "dft", "energy_above_hull_meV_per_atom": 81, "band_gap_eV": 0.86, "magnetic_order": "none"}, "notes_on_the_results": {"notes": ["With 2% less and more volume (steps of 0.02 in ln V), and the shape and atoms relaxed, the pressure changes by +3.28 and −2.98 GPa, which is a bulk modulus of 156 GPa. Each 1% of volume changes a by 0.36% and c by 0.29%.", "The r²SCAN gap changes by +54 meV when squeezed and by −52 meV when stretched, so dE/d ln V is −2.65 eV and dE/dP is 16.9 meV per GPa.", "The least direct gap changes by +89 meV when squeezed and by −88 meV when stretched, so its dE/d ln V is −4.43 eV and its dE/dP is 28.3 meV per GPa.", "A small strain leads to a lower energy, so the structure may be unstable, and these results are for it with its symmetry kept.", "The remaining notes are on the crystal's structure and ground state.", "The crystal lies 81 meV per atom above another structure of this formula, one from the Materials Project in space group P6_3/mmc."]}, "run_times": {"this_property": ["r²SCAN relaxation in a fixed cell, 5 runs (4 atoms, 800 k-points): from 7 s (1 step) to 14 s (2 steps) on 4 vCPUs, summing to 57 s.", "r²SCAN single point with band energies, 3 runs (4 atoms, bands at 50 k-points): from 5 s to 9 s (both of those: 578 k-points) on 4 vCPUs, summing to 19 s.", "Together these used 5.1 vCPU-minutes."]}}